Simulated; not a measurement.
{"formula": "MgFeCrO4", "space_group": "P4_122", "property": "lattice thermal conductivity", "of": {"temperature_K": 600}, "method": {"name": "the phonons' Boltzmann equation with three-phonon, four-phonon and isotope scattering but none by spins, and wave-like tunnelling between branches, on forces from r²SCAN+U", "program": "The DFT code, phono3py 4.13 and FourPhonon 1.3, with our own scripts for the force constants", "known_error": "In our test of r²SCAN near 300 K on 44 crystals that are bonded in three dimensions, it lay typically 13% above single crystals' measured values and 50% above polycrystals', and one in ten was off by a factor of 2. None of those was a metal or a magnet, or held hydrogen."}, "notes": ["The conductivity is a mean over directions, for the perfect lattice as it is at 0 K, whether or not that survives to this temperature.", "The force constants were fitted to the forces in 50 randomly displaced supercells, with Born charges found by perturbation theory with PBEsol+U, on the crystal as relaxed in that, with a U of 2.8 eV on Cr and 3.5 eV on Fe.", "The forces are those of the ferrimagnetic state that was calculated, at 0 K. Heat that the spins carry is left out, and so is their scattering of phonons. That scattering would lower the lattice's part, above all where the spins are disordered. In our test at 300 K, MnF₂, MnO and MnTe, and NiO and Fe₂O₃ with a U, came out at 0.7 to 1.4 times their measured conductivities, but Cr₂O₃ at 3.4 times.", "The strongest bonds set the cubic forces' share, which says little of a loosely held atom.", "The carriers' medians are weighted by the heat that each mode carries, and that of the free path needn't be the product of the other two. These medians follow whichever modes still carry the heat, so more scattering can raise them.", "Branches are counted from the lowest at each wavevector.", "The phonons' mesh has 245 wavevectors, and a listed mode's share of the heat is that of all its equivalent wavevectors together. The modes nearest Γ also stand for the longer waves that the mesh misses, so their shares, and those of the lowest frequencies, depend on the mesh.", "Tunnelling between branches is in the conductivity, and is left out of the shares of the heat and of the medians.", "The crystal is taken as perfectly ordered, and any mixing of its elements on one kind of site, as in a solid solution, would usually lower the conductivity, and greatly if their masses differ widely.", "An element's sites are numbered in the order in which the structure lists them.", "The heat capacity and the diffusivity too are the vibrations' alone.", "Wavevectors q are in the reciprocal axes of the conventional cell.", "The remaining notes are on the crystal's structure and ground state.", "In our tests on oxides, the gap in r²SCAN with a U missed measured ones by 0.5 eV on average, and was about as often too wide as too narrow.", "r²SCAN+U can choose the wrong magnetic order, or give one to a crystal that really has none."], "values": {"conductivity_W_per_m_K": 12, "conductivity_by_axis_W_per_m_K": {"a": 12, "b": 12, "c": 13}, "isotopically_pure_conductivity_W_per_m_K": 12, "conductivity_in_100_nm_grains_W_per_m_K": 6.6, "conductivity_by_axis_within_one_100_nm_grain_W_per_m_K": {"a": 6.4, "b": 6.4, "c": 7.0}, "frequency_below_which_heat_is_carried_in_100_nm_grains_cm-1": {"50%": 99, "90%": 200}, "percent_of_heat_by_the_lowest_three_branches_in_100_nm_grains": 74, "lattice_thermal_diffusivity_mm2_per_s": 3.3, "isochoric_heat_capacity_MJ_per_m3_K": 3.6, "heat_carriers": {"median_free_path_nm": 75, "median_speed_km_per_s": 4.4, "median_lifetime_ps": 15, "percent_of_heat_capacity_that_carries_half_the_heat": 0.41}, "frequency_below_which_heat_is_carried_cm-1": {"50%": 76, "90%": 139}, "percent_of_heat_by_frequency_cm-1": {"0 to 50": 24, "50 to 75": 25, "75 to 100": 20, "100 to 125": 17, "125 to 150": 7, "150 to 175": 1, "175 to 200": 1, "200 to 225": 1, "over 225": 5}, "percent_of_heat_by_branch": {"1": 24, "2": 37, "3": 24, "4": 4, "5": 4, "6": 0, "7 to 84": 7}, "modes_that_carry_the_most_heat": [{"branch": 2, "at": "q = (1/7, 0, 0)", "equivalent_wavevectors": 4, "frequency_cm-1": 37, "speed_km_per_s": 4.6, "lifetime_ps": 88, "percent_of_heat": 7.2}, {"branch": 3, "at": "q = (1/7, 0, 1/5)", "equivalent_wavevectors": 8, "frequency_cm-1": 93, "speed_km_per_s": 7.9, "lifetime_ps": 15, "percent_of_heat": 6.0}, {"branch": 3, "at": "q = (1/7, 0, 0)", "equivalent_wavevectors": 4, "frequency_cm-1": 65, "speed_km_per_s": 7.9, "lifetime_ps": 25, "percent_of_heat": 5.9}, {"branch": 2, "at": "q = (1/7, 1/7, 1/5)", "equivalent_wavevectors": 8, "frequency_cm-1": 64, "speed_km_per_s": 4.5, "lifetime_ps": 32, "percent_of_heat": 3.7}, {"branch": 2, "at": "q = (0, 0, 1/5)", "equivalent_wavevectors": 2, "frequency_cm-1": 37, "speed_km_per_s": 4.6, "lifetime_ps": 90, "percent_of_heat": 3.6}, {"branch": 2, "at": "q = (1/7, 0, 1/5)", "equivalent_wavevectors": 8, "frequency_cm-1": 45, "speed_km_per_s": 4.1, "lifetime_ps": 32, "percent_of_heat": 3.5}, {"branch": 1, "at": "q = (0, 0, 1/5)", "equivalent_wavevectors": 2, "frequency_cm-1": 37, "speed_km_per_s": 4.6, "lifetime_ps": 85, "percent_of_heat": 3.4}, {"branch": 1, "at": "q = (1/7, 1/7, 0)", "equivalent_wavevectors": 4, "frequency_cm-1": 52, "speed_km_per_s": 4.4, "lifetime_ps": 45, "percent_of_heat": 2.9}], "heat_capacity_weighted_anharmonic_linewidth_percent_of_frequency": 2.3, "cubic_forces_at_classical_thermal_displacements_percent_of_harmonic": 21, "four_phonon_percent_of_heat_carrying_phonons_scattering": 6, "tunnelling_percent_of_conductivity": 7}, "structure": {"cell": {"a": 5.94, "c": 8.41}, "sites": [["Mg", "4c", 0.2519, 0.2519, 0.375], ["Fe", "4a", 0, 0.2524, 0], ["Cr", "4b", 0.5, 0.2497, 0], ["O", "8d", 0.0214, 0.2536, 0.7584], ["O", "8d", 0.2544, 0.4797, 0.9869]], "relaxed_in": "r²SCAN+U (U = 2.5 eV on Fe and 1 eV on Cr)", "starting_structure": "a calculated one from the Open Quantum Materials Database"}, "ground_state": {"method": "r²SCAN+U", "program": "dft", "energy_above_hull_meV_per_atom": 18, "magnetic_order": "ferrimagnetic"}, "notes_on_the_results": {"notes": ["The conductivity would be 6% higher without four-phonon scattering, and unchanged in the relaxation-time approximation.", "Our own correction for the longest sound waves, which phono3py's mesh samples poorly, gives 18% of the conductivity.", "The grains' walls are taken to scatter every phonon. The conductivity in grains includes 0.80 W/(m K) of tunnelling, which was calculated again with the walls' scattering added to the modes' widths. The values by axis within one grain include tunnelling.", "Tunnelling isn't calculated again for the mean values without four-phonon scattering and with one isotope of each element, but is held at 0.80 W/(m K).", "By the fitted force constants, the lowest optical mode at Γ is 137 cm⁻¹, moving the atoms mostly perpendicular to c, with 55% of its kinetic energy on Fe, 22% on O (12% on O2) and 21% on Cr; and the lowest mode of the waves that double the cell, at Z, is 88 cm⁻¹, moving the atoms mostly perpendicular to c, with 33% of its kinetic energy on Fe, 30% on O (16% on O2 and 15% on O1), 24% on Cr and 12% on Mg. A mode can be low because its atoms are heavy, so these shares needn't show which atom is held most loosely.", "A separate calculation of its harmonic spectrum, by frozen waves, found no imaginary mode at its own wavevectors."]}, "run_times": {"this_property": ["Drawing of randomly displaced supercells: 2 s on 4 vCPUs (AMD EPYC).", "r²SCAN+U single point, 54 runs (spin-polarised): from 39 s (84 atoms, 2×2×2 k-mesh) to 3.6 min (140 atoms, 12 k-points) on 16 vCPUs, summing to 80 min.", "PBEsol+U single point, 2 runs (28 atoms, spin-polarised): 32 s (36 k-points) and 84 s (150 k-points) on 4 vCPUs (Intel Xeon).", "PBEsol+U relaxation (28 atoms, 36 k-points, spin-polarised, 5 steps): 23 s on 16 vCPUs (Intel Xeon).", "PBEsol+U single point with band energies, 3 runs (28 atoms, 150 k-points, spin-polarised): from 31 s (bands at 19 k-points) to 70 s (bands at 66 k-points) on 16 vCPUs (Intel Xeon), summing to 2.3 min.", "PBEsol+U DFPT permittivity and Born charges with their ground state (28 atoms, 64 k-points, further k-points of its own for the field's response, spin-polarised): 56 s on 16 vCPUs (Intel Xeon).", "phono3py and FourPhonon, phonon Boltzmann transport with three-phonon scattering and randomly sampled four-phonon processes, after a fit of force constants to given forces (28 atoms, 245 three-phonon q-points): 6.2 min on 16 vCPUs (AMD EPYC).", "Together these used 24 vCPU-hours."]}}